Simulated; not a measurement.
{"formula": "RbCaAcCl6", "space_group": "P-31c", "property": "electric field gradients and quadrupole couplings", "method": {"name": "r²SCAN+rVV10", "program": "dft", "known_error": "In our tests on 74 crystals, 83 quadrupole couplings of various elements lay typically 10% from the measured ones, and within 25% four times in five, though small ones can be far off."}, "notes": ["The gradients are for atoms at rest. Vzz is the tensor's principal value of largest size. A coupling is the size of eQVzz/h, for the isotope's tabulated quadrupole moment Q (Stone, IAEA, INDC(NDS)-0833, 2021).", "We haven't compared a gradient at Ac with measurement, so the known error doesn't cover it.", "The values leave out spin–orbit coupling.", "The remaining notes are on the crystal's structure and ground state.", "The gap of a halide in r²SCAN+rVV10 is typically 25 to 35% too narrow, by our tests."], "values": {"sites": {"Rb": {"Vzz_1e21_V_per_m2": 1.15, "asymmetry": 0.0, "isotope": "87Rb", "quadrupole_coupling_size_MHz": 3.72, "highest_NQR_line_MHz": 1.86}, "Ca": {"Vzz_1e21_V_per_m2": 0.21, "asymmetry": 0.0, "isotope": "43Ca", "quadrupole_coupling_size_MHz": 0.208, "highest_NQR_line_MHz": 0.045}, "Ac": {"Vzz_1e21_V_per_m2": 11.8, "asymmetry": 0.0}, "Cl": {"Vzz_1e21_V_per_m2": -2.4, "asymmetry": 0.41, "Vzz_axis": "at 83° to its shortest bond (to Ca)", "isotope": "35Cl", "quadrupole_coupling_size_MHz": 4.75, "highest_NQR_line_MHz": 2.44}}}, "structure": {"cell": {"a": 7.43, "c": 13.05}, "sites": [["Rb", "2b", 0, 0, 0], ["Ca", "2c", "1/3", "2/3", 0.25], ["Ac", "2d", "2/3", "1/3", 0.25], ["Cl", "12i", 0.0157, 0.3785, 0.1321]], "relaxed_in": "r²SCAN+rVV10", "starting_structure": "a calculated one from the Alexandria database"}, "ground_state": {"method": "r²SCAN+rVV10", "program": "dft", "energy_above_hull_meV_per_atom": 100, "magnetic_order": "none"}, "notes_on_the_results": {"notes": ["By Löwdin's projections, Cl's p orbital along the axis of Vzz holds 1.87 electrons, and the two across it 1.82 each on average. These counts move charge from anions to cations, so they compare only between sites with like neighbours, and to about 0.03 electron. In our tests an imbalance of under 0.2 electron followed the gradient poorly."]}, "run_times": {"this_property": ["r²SCAN+rVV10 single point with electric field gradients (18 atoms, 75 k-points): 15 s on 16 vCPUs (Intel Xeon).", "r²SCAN+rVV10 single point (18 atoms, 75 k-points): 18 s on 16 vCPUs (Intel Xeon).", "Together these used 8.8 vCPU-minutes."]}}